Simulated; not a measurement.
{"formula": "ZrTiIr2Bi2", "space_group": "Pm", "property": "spin–orbit splittings at the band edges", "method": {"name": "r²SCAN with spin–orbit coupling", "program": "dft", "known_error": "In our tests on 11 semiconductors with no atom heavier than tellurium, r²SCAN's split-off energies were typically 5% under the measured ones (in Carrier and Wei, arXiv:cond-mat/0403409), while its gaps are usually too narrow, and its spin splittings have had only one test against measurement (Sakano et al., arXiv:1205.3005)."}, "notes": ["The bands, and so the gap, were made self-consistent with spin–orbit coupling, with no atom moved."], "caution": "Some of these results are doubtful; see the notes after them.", "structure": {"cell": {"a": 8.989, "b": 4.499, "c": 13.483, "beta": 109.46}, "sites": [["Zr", "1a", 0, 0, 0], ["Zr", "1a", 0.2502, 0, 0.501], ["Zr", "1a", 0.5015, 0, 0], ["Zr", "1b", 0.3767, 0.5, 0.2512], ["Ti", "1a", 0.7536, 0, 0.5036], ["Ti", "1b", 0.1247, 0.5, 0.75], ["Ti", "1b", 0.6269, 0.5, 0.75], ["Ti", "1b", 0.8771, 0.5, 0.2538], ["Ir", "1a", 0.0608, 0, 0.6283], ["Ir", "1a", 0.3147, 0, 0.1255], ["Ir", "1a", 0.5683, 0, 0.6267], ["Ir", "1a", 0.8142, 0, 0.1296], ["Ir", "1b", 0.1828, 0.5, 0.3753], ["Ir", "1b", 0.4378, 0.5, 0.8705], ["Ir", "1b", 0.6947, 0.5, 0.3798], ["Ir", "1b", 0.9348, 0.5, 0.8715], ["Bi", "1a", 0.1233, 0, 0.2509], ["Bi", "1a", 0.3757, 0, 0.7486], ["Bi", "1a", 0.6315, 0, 0.2556], ["Bi", "1a", 0.8749, 0, 0.7498], ["Bi", "1b", 0.2494, 0.5, 0.9965], ["Bi", "1b", 0.5049, 0.5, 0.5027], ["Bi", "1b", 0.751, 0.5, 0.0014], ["Bi", "1b", 0.9999, 0.5, 0.5044]], "relaxed_in": "r²SCAN", "starting_structure": "a calculated one from the Open Quantum Materials Database"}, "values": {"r²SCAN_gap_without_the_coupling_eV": 0.74, "r²SCAN_gap_with_the_coupling_eV": 0.64, "valence_top_at": "Γ", "conduction_bottom_at": "Γ", "valence_spin_splitting_meV": 0, "valence_spin_splitting_coefficient_α_eV_Å": "under 0.05", "conduction_spin_splitting_meV": 0, "conduction_spin_splitting_coefficient_α_eV_Å": "under 0.05"}, "ground_state": {"method": "r²SCAN", "program": "dft", "energy_above_hull_meV_per_atom": 48, "magnetic_order": "none"}, "notes_on_the_results": {"notes": ["Without the coupling, the valence edge at Γ has three levels within 6.2 meV. With it, the second pair of levels there lies 3.2 meV lower than the first, and the third 416 meV lower. The closest fit to one threefold level has a split-off energy of 414 meV. That doesn't count as a value, since without the coupling another level lies only 288 meV beyond them, and may be among those pairs.", "Without the coupling, the conduction edge isn't a threefold level that lies clear of the other bands, so it gets no split-off energy.", "Spins at the valence edge: the band's two branches lie within 1 meV of each other. Near Γ they have no splitting that is linear in k, or one with a coefficient under 0.05 eV Å. The fit gives about 0.040, which is too small to be resolved here.", "Spins at the conduction edge: the band's two branches lie within 1 meV of each other. Near Γ they have no splitting that is linear in k, or one with a coefficient under 0.05 eV Å. The fit gives about 0.012, which is too small to be resolved here.", "The remaining notes are on the crystal's structure and ground state.", "The ground state's band edges weren't searched for again with spin–orbit coupling, so its gap with that may be too wide.", "Spin–orbit coupling narrows the gap in r²SCAN little, if at all. In our tests on such compounds of Pb, Bi or Po, that gap was typically 20 to 30% narrower than HSE06's, which may itself be too wide."]}, "run_times": {"this_property": ["r²SCAN+SOC single point with band energies (24 atoms, 30 k-points, with a search for the band edges over many further k-points): 5.5 min on 16 vCPUs (Intel Xeon)."]}}